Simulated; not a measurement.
{"material": "amorphous Ge₂₇Se₂₆Te₂₆S₂₁", "family": "selector and phase-change alloys", "design": {"base": "Se", "second": "Ge", "second_percent": 27, "third": "Te", "third_percent": 26, "fourth": "S", "fourth_percent": 21}, "nominal_atomic_percent": {"Ge": 27.0, "S": 21.0, "Se": 26.0, "Te": 26.0}, "method": "One cell of this glass, which learned potentials quenched from the melt and DFT then relaxed. One cell's values scatter about the glass's. The melts were cooled under a load, which was chosen to bring six trial glasses near their measured densities. So fast a quench leaves more disorder than a real glass has, and the composition may really crystallise or unmix. VASP then calculated the cells in r²SCAN+rVV10 at one k-point, without spin. A cell counts as relaxed if no force is over 0.15 eV/Å. A learned potential proposes how the ions follow a strain or a field, and directions in which it slides are pinned. That can leave one cell's modulus a fifth too high. The moduli are Voigt's averages, an upper bound. Neighbours are counted within 0.4 Å of the sum of their covalent radii but not across four-membered rings, and their means are over the atoms. The mean bond length averages each kind of bond's median. The formation energy is from the elements' crystals and molecules, whose runs had their own cutoff and k-meshes, with no correction. The electrons' responses are plain r²SCAN's. The spectrum is of independent electrons on a finer mesh, with the empty bands raised by HSE06's shift. Tauc's line is fitted where α is 100,000 to 400,000 per cm. The index is at 1550 nm, from that spectrum alone. The index leaves out the defects' absorption, below the Tauc gap or under 0.25 eV in r²SCAN. A nearly gapless cell's index can be a fifth from the others'.", "check_against_measurements": {"summary": "Against measurements on chalcogenide films and glasses, this method's mean error, and its root-mean-square error in a change, were: density 3% low and 4% (32 cases, and 1 with no value); Young's modulus 14% low and 20% (32 cases); index 7% high and 11% (18 cases); dielectric constant κ 4% high and 24% (8 cases, and 2 with no value); Tauc gap 22% low and 29% (27 cases). Over amorphous materials of all sorts, they were 1% high and 2% for 50 bond lengths, and 1% high and 13% for 53 coordination numbers. Between like materials the Tauc gap did no better than predicting no change. There were too few cases to judge dielectric constant κ. No formation energy or thermal conductivity was compared.", "properties": {"density": {"bar": "met", "least_change_taken_as_resolved": "10%"}, "Young's modulus": {"bar": "missed, with an error in a change of 20%, against a bar of 13% and 44% for predicting no change", "least_change_taken_as_resolved": "22%"}, "refractive index": {"bar": "missed, with an error in a change of 11%, against a bar of 3.5% and 22% for predicting no change", "least_change_taken_as_resolved": "13%"}, "mean bond length": {"bar": "missed, with an error in a change of 2.7% among films, against a bar of 2% and 22% for predicting no change", "least_change_taken_as_resolved": "4%"}, "mean coordination number": {"bar": "missed, with an error in a change of 13% (15% among films), against a bar of 10% and 69% for predicting no change", "least_change_taken_as_resolved": "17%"}}, "failed": {"Tauc gap, between like materials": "an error in a change of 29%, against a bar of 9% and 24% for predicting no change"}}, "atoms_in_the_cell": {"Ge": 27, "S": 21, "Se": 26, "Te": 26}, "density_g_per_cm3": 4.272, "youngs_modulus_gpa": 19.432, "mean_coordination": 2.54, "mean_bond_length_angstrom": 2.417, "formation_energy_ev_per_atom": -0.161, "static_dielectric_constant": 9.995, "refractive_index": 2.738, "tauc_gap_ev": 1.222, "bulk_modulus_gpa": 13.519, "shear_modulus_gpa": 7.709, "electronic_dielectric_constant": 7.499, "hse06_gap_between_levels_at_gamma_ev": 1.43, "failures": [], "structure_from_the_learned_potential": {"cubic_cell_side_angstrom": 14.606, "positions_angstrom": {"Ge": [[8.401, 5.414, 9.929], [12.486, 3.73, 13.528], [1.55, 5.615, 9.445], [10.751, 7.529, 4.689], [3.177, 14.227, 13.423], [9.992, 7.398, 7.508], [9.826, 8.083, 1.462], [0.09, 3.329, 10.667], [13.719, 1.511, 7.693], [10.138, 1.418, 6.959], [6.731, 7.968, 8.429], [6.952, 1.743, 14.126], [12.698, 14.367, 4.953], [13.308, 10.935, 10.991], [2.486, 1.028, 6.508], [6.514, 1.397, 6.483], [11.112, 10.374, 13.837], [0.878, 8.354, 11.982], [6.021, 11.078, 6.783], [9.852, 11.727, 10.908], [8.195, 13.471, 8.326], [9.626, 3.504, 12.514], [3.266, 12.17, 7.476], [7.84, 10.806, 0.63], [8.005, 13.574, 13.228], [1.782, 12.011, 12.028], [11.12, 4.839, 2.353]], "S": [[2.247, 3.592, 10.16], [6.883, 11.647, 13.404], [8.009, 8.595, 0.276], [10.051, 13.437, 12.317], [8.733, 8.972, 8.397], [9.137, 6.393, 5.689], [1.055, 13.502, 13.536], [9.949, 9.164, 3.41], [4.96, 11.369, 8.763], [0.506, 12.018, 10.211], [7.835, 12.006, 9.986], [6.309, 0.058, 8.263], [14.585, 3.28, 12.902], [13.966, 5.243, 9.748], [12.27, 6.223, 3.717], [13.591, 8.735, 10.827], [9.322, 5.93, 1.64], [0.876, 2.569, 6.858], [3.793, 12.92, 11.705], [13.545, 14.025, 7.001], [2.043, 10.018, 12.961]], "Se": [[10.061, 0.171, 8.956], [13.029, 11.634, 13.246], [11.846, 8.508, 6.53], [9.832, 9.644, 11.998], [4.574, 12.461, 5.487], [13.727, 1.281, 10.053], [10.016, 11.69, 0.923], [6.793, 5.609, 8.218], [13.115, 4.451, 1.088], [2.563, 7.404, 10.621], [2.309, 6.164, 7.264], [11.12, 5.372, 12.517], [6.616, 0.52, 12.107], [2.576, 14.235, 8.435], [11.94, 2.939, 6.989], [7.866, 3.911, 14.025], [10.297, 14.484, 5.129], [11.136, 1.827, 13.242], [10.62, 5.943, 9.208], [8.289, 0.148, 0.663], [8.618, 3.114, 10.409], [4.856, 2.395, 0.514], [7.657, 6.749, 11.792], [8.331, 2.926, 6.775], [11.71, 11.705, 9.422], [11.863, 8.403, 0.31]], "Te": [[12.413, 12.131, 3.711], [0.058, 11.588, 2.223], [1.372, 10.414, 7.151], [4.367, 2.862, 6.633], [6.005, 8.493, 10.869], [5.58, 8.588, 6.21], [0.232, 7.011, 14.086], [4.741, 7.647, 2.569], [4.686, 6.915, 14.501], [6.377, 11.179, 2.767], [2.448, 5.391, 14.278], [1.929, 14.052, 4.457], [13.382, 1.96, 3.71], [7.307, 2.977, 3.08], [4.264, 13.963, 1.148], [0.17, 6.111, 5.877], [2.484, 9.348, 4.852], [8.389, 12.027, 6.182], [3.444, 2.165, 12.978], [10.191, 2.552, 3.064], [4.076, 5.317, 3.903], [1.39, 5.022, 3.573], [3.991, 11.194, 1.414], [6.76, 0.477, 4.029], [0.33, 9.039, 3.205], [1.108, 1.007, 2.408]]}}, "structure_relaxed_by_dft": {"cubic_cell_side_angstrom": 14.599, "positions_angstrom": {"Ge": [[8.497, 5.208, 9.848], [12.533, 3.747, 13.585], [1.594, 5.704, 9.332], [10.591, 7.608, 4.719], [3.246, 14.274, 13.417], [9.721, 7.481, 7.55], [9.842, 8.064, 1.413], [0.18, 3.448, 10.722], [13.76, 1.526, 7.749], [10.163, 1.317, 6.927], [6.415, 7.686, 8.624], [6.96, 1.765, 14.141], [12.757, 14.368, 4.985], [13.29, 10.979, 11.019], [2.498, 1.046, 6.519], [6.538, 1.321, 6.467], [11.151, 10.4, 13.839], [0.915, 8.439, 11.887], [5.935, 10.938, 6.759], [9.838, 11.758, 10.916], [8.167, 13.343, 8.292], [9.679, 3.464, 12.497], [3.209, 12.135, 7.385], [7.869, 10.773, 0.581], [7.997, 13.578, 13.226], [1.799, 12.079, 11.999], [11.141, 4.855, 2.424]], "S": [[2.353, 3.811, 10.292], [6.889, 11.635, 13.371], [8.038, 8.561, 0.19], [10.043, 13.489, 12.303], [8.342, 8.859, 8.635], [8.905, 6.519, 5.677], [1.083, 13.616, 13.457], [9.896, 9.213, 3.334], [4.856, 11.301, 8.72], [0.509, 12.017, 10.184], [7.794, 11.969, 10.028], [6.302, 14.553, 8.225], [0.045, 3.293, 12.96], [14.015, 5.328, 9.737], [12.19, 6.297, 3.836], [13.492, 8.763, 10.95], [9.341, 5.91, 1.65], [0.922, 2.616, 6.939], [3.847, 12.915, 11.708], [13.542, 14.026, 7.075], [1.958, 10.089, 12.99]], "Se": [[10.055, 0.033, 8.902], [13.015, 11.736, 13.255], [11.515, 8.715, 6.588], [9.863, 9.666, 12.004], [4.554, 12.362, 5.409], [13.833, 1.379, 10.122], [10.025, 11.702, 0.924], [6.848, 5.376, 8.155], [13.155, 4.538, 1.143], [2.425, 7.789, 10.158], [2.379, 5.882, 7.099], [11.196, 5.326, 12.449], [6.541, 0.51, 12.149], [2.605, 14.2, 8.411], [11.934, 2.896, 7.037], [7.788, 3.944, 13.842], [10.343, 14.378, 5.096], [11.154, 1.851, 13.452], [10.62, 5.915, 9.028], [8.34, 0.167, 0.653], [8.894, 2.922, 10.331], [4.89, 2.438, 0.599], [8.03, 6.751, 11.626], [8.369, 2.844, 6.764], [11.699, 11.738, 9.433], [11.911, 8.419, 0.303]], "Te": [[12.58, 12.174, 3.666], [0.261, 11.848, 2.15], [1.231, 10.478, 6.954], [4.442, 2.825, 6.706], [5.612, 7.419, 11.163], [5.257, 8.405, 6.379], [0.308, 6.962, 13.889], [5.094, 7.398, 2.976], [4.775, 7.216, 0.127], [6.339, 11.031, 2.678], [2.661, 5.573, 14.277], [1.827, 14.091, 4.468], [13.386, 2.086, 3.894], [7.318, 2.953, 3.074], [4.239, 13.966, 1.203], [0.096, 6.119, 5.942], [2.439, 9.244, 4.792], [8.373, 11.82, 6.207], [3.506, 2.237, 13.052], [10.242, 2.543, 3.136], [3.851, 5.099, 3.795], [1.186, 5.573, 3.379], [4.021, 11.178, 1.252], [6.742, 0.446, 4.0], [0.569, 9.188, 2.769], [1.094, 1.207, 2.497]]}}, "run_times": ["melt and quench on a learned NEP in LAMMPS, and an anneal on PET-MAD-S 1.6, 6 runs (100 atoms): 989 to 1,178 s each on 4 vCPUs (AMD EPYC).", "r²SCAN+rVV10 relaxation in VASP, 6 runs (100 atoms): 787 to 1,334 s each on 16 vCPUs (AMD EPYC, Intel Xeon).", "r²SCAN response to a field in VASP, 4 runs (100 atoms): 2,172 to 6,740 s each on 16 vCPUs (AMD EPYC).", "r²SCAN+rVV10 force constants in VASP, 4 runs (100 atoms): 584 to 649 s each on 16 vCPUs (AMD EPYC, Intel Xeon).", "r²SCAN+rVV10 elastic constants in VASP, 6 runs (100 atoms): 798 to 1,994 s each on 16 vCPUs (AMD EPYC, Intel Xeon).", "HSE06 levels in VASP, 4 runs (100 atoms): 144 to 190 s each on 16 vCPUs (AMD EPYC, Intel Xeon).", "r²SCAN optical spectrum in VASP, 4 runs (100 atoms): 410 to 1,403 s each on 16 vCPUs (AMD EPYC, Intel Xeon)."]}